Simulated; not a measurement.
{"formula": "CaAg2BiSb", "space_group": "P4/nmm", "property": "orbital make-up of the electronic states", "method": {"name": "r²SCAN+rVV10, with Löwdin's projections of the states", "program": "our DFT code", "known_error": "In our tests on 61 crystals, our DFT code and VASP agreed within 0.05 eV on a centre and 1 point on a share nine times in ten, but another choice of orbitals often changes a share by 10 to 60% of itself, and typically moves a centre by 0.1 eV, or by 0.3 for an early metal's d and 0.7 for a metal's p."}, "notes": ["Our DFT code projects the states on free atoms' orbitals, made orthogonal by Löwdin's method, and our own script averages over energy, so counts and shares are approximate.", "A shell's centre is the mean energy of the middle 80% of its filled states, over all its element's atoms, and its marks are the means around their 10% and 90% points. Its count includes its share of the bonds, so a formally empty shell has one too.", "Energies are from the Fermi level, and states are counted down to −12 eV, or −17 for Bi 6s, Bi 6p, Sb 5s and Sb 5p. A shell may have gaps between its marks, so its centre is a mean and needn't be a level. Weight in a distant band can pull a mark far out, and the centre too.", "Densities of states are of both spins, and are converged to about 5%, except beside narrow peaks and in dips. Those at the Fermi level are averaged over about 0.1 eV, so beside a steep edge they take in its tail.", "The rest of the states lies in shells that aren't named, such as most elements' outer s, or in no orbital, as between the atoms. Most metals' empty p shells aren't projected on, so their neighbours' counts and shares take in part of that weight.", "The empty d shell of Ca is projected on for the shares, and not for the counts.", "The d shell of Ca is wide enough to take in part of the neighbours' states, so its weight at the Fermi level can be too high.", "These states are calculated without spin–orbit coupling, which would split Bi 6p and Sb 5p."], "structure": {"origin_choice": 2, "cell": {"a": 4.59, "c": 12.313}, "sites": [["Ca", "2c", 0.25, 0.25, 0.217], ["Ag", "2a", 0.75, 0.25, 0], ["Ag", "2c", 0.25, 0.25, 0.6502], ["Bi", "2b", 0.75, 0.25, 0.5], ["Sb", "2c", 0.25, 0.25, 0.864]], "relaxed_in": "r²SCAN+rVV10", "starting_structure": "a calculated one from the Open Quantum Materials Database"}, "values": {"filled_shells": {"Ag 4d": {"electrons_per_atom": 9.8, "centre_eV": -5.25, "lower_mark_eV": -5.9, "upper_mark_eV": -4.1}, "Bi 6s": {"electrons_per_atom": 1.9, "centre_eV": -11.07, "lower_mark_eV": -13.0, "upper_mark_eV": -4.7}, "Bi 6p": {"electrons_per_atom": 3.6, "centre_eV": -3.15, "lower_mark_eV": -6.9, "upper_mark_eV": -0.8}, "Sb 5s": {"electrons_per_atom": 1.7, "centre_eV": -9.91, "lower_mark_eV": -10.6, "upper_mark_eV": -5.2}, "Sb 5p": {"electrons_per_atom": 4.5, "centre_eV": -2.96, "lower_mark_eV": -5.9, "upper_mark_eV": -0.9}}, "states_at_the_fermi_level_per_eV_per_atom": 0.21, "mean_states_per_eV_per_atom_in_ranges_from_the_fermi_level": {"−1.5 to 0 eV": 0.35, "−0.3 to 0 eV": 0.24, "0 to 0.3 eV": 0.17, "0 to 1.5 eV": 0.28}, "shares_at_the_fermi_level_percent": {"Bi 6p": 43, "Sb 5p": 25, "Ca 3d": 9, "Ag 4d": 8, "Bi 6s": 5, "Sb 5s": 1, "the rest": 8}, "states_at_the_fermi_level_per_eV_per_atom_of_its_element": {"Ca 3d": 0.099, "Ag 4d": 0.045, "Bi 6s": 0.053, "Bi 6p": 0.46, "Sb 5s": 0.008, "Sb 5p": 0.26}}, "ground_state": {"method": "r²SCAN+rVV10", "program": "our DFT code", "energy_above_hull_meV_per_atom": 122, "magnetic_order": "none"}, "notes_on_the_results": {"notes": ["Within 1.5 eV of the Fermi level the density of states, per eV and atom and averaged over about 0.1 eV, is highest (0.66) at +1.25 eV. Within 1.5 eV of the Fermi level it is lowest (0.13) at +0.35 eV."]}, "run_times": {"this_property": ["Our DFT code, r²SCAN+rVV10 single point with density of states, 2 runs (10 atoms, 192 k-points, 1,176-point k-mesh for the density of states): 14 to 20 s each on 16 vCPUs (AMD EPYC).", "Of these, the runs added for the analysis of the shells (methods run: r²SCAN+rVV10) used 5.3 vCPU-minutes.", "Of these, the runs added for the analysis of the Fermi level (methods run: r²SCAN+rVV10) used 3.7 vCPU-minutes.", "A calculation may also rest on runs that weren't added for it."]}}